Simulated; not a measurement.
{"formula": "(XeF2)(IF5)", "space_group": "I4/m", "property": "refractive index and optical absorption", "method": {"name": "r²SCAN+rVV10 by independent particles, moved to HSE06's gap, without excitons, local fields, phonons or spin–orbit coupling", "program": "dft", "known_error": "In our tests on three crystals of molecules or rare-gas atoms the refractive index was 6 to 9% too high, partly because their relaxed cells are denser than the measured ones."}, "notes": ["If p, d or f levels of Xe and I form a band edge, spin–orbit coupling mixes them, which can brighten a weak or forbidden transition, though not one that parity forbids.", "The onsets rest on HSE06's gap, which is too narrow in such crystals, and leave out excitons, which lower a real edge and so take back much of that error, or reverse it. In our two tests, that gap lay 0.3 and 0.4 eV above the measured edge of absorption.", "Coordinates of k are in the reciprocal axes of the conventional cell.", "The remaining notes are on the crystal's structure and ground state.", "In a crystal of molecules, the gap in r²SCAN+rVV10 was typically 35 to 45% narrower than by G₀W₀ in our tests."], "caution": "Some of these results are doubtful; see the notes after them.", "values": {"refractive_index_at_long_wavelengths": 1.65, "electronic_permittivity": 2.72, "refractive_index_at_589_nm": 1.67, "refractive_index_at_589_nm_by_polarisation": {"across c": 1.75, "along c": 1.51}, "birefringence_at_long_wavelengths": 0.22, "birefringence_at_589_nm": 0.237, "abbe_number": 38, "onset_of_direct_absorption_at_1_per_μm_eV": 5.16, "onset_above_band_gap_eV": 0.28, "onset_of_direct_absorption_at_10_per_μm_eV": 5.82, "direct_absorption_at_589_nm_per_μm": 0, "efficiency_of_an_ideal_solar_cell_0.5_μm_thick_by_direct_absorption_percent": 0.0}, "structure": {"cell": {"a": 7.468, "c": 10.64}, "sites": [["Xe", "4c", 0, 0.5, 0], ["I", "4e", 0, 0, 0.2082], ["F", "4e", 0, 0, 0.3817], ["F", "8h", 0.1033, 0.2488, 0], ["F", "16i", 0.0643, 0.7573, 0.2387]], "relaxed_in": "r²SCAN+rVV10", "starting_structure": "a measured one from the Crystallography Open Database"}, "ground_state": {"method": "r²SCAN+rVV10", "program": "dft", "energy_above_hull_meV_per_atom": 0, "magnetic_order": "none"}, "notes_on_the_results": {"notes": ["Every transition is moved up by 1.23 eV, which makes the least direct gap 5.07 eV, as in HSE06. The band gap in HSE06 is 4.88 eV, and without phonons nothing is absorbed between the two.", "The transition across r²SCAN+rVV10's least direct gap, at the zone-boundary point k = (0.5, 0.5, 0), is forbidden or nearly so: its Kane energy 2|p|²/m is under 0.01 eV. The first transition at that point whose mean Kane energy is 1 eV or more lies 1.68 eV higher.", "The polarisations' onsets lie close together: their spread, from where one reaches 1 per μm to where all do, is 0.03 eV.", "Up to 12 eV, the mean ε₂, smoothed by 0.1 eV, has 6 peaks, of which the lowest in energy and the most prominent are 0.77 at 5.9 eV, 6.0 at 7.2 eV, 4.4 at 8.5 eV and 2.8 at 10.9 eV.", "Spin–orbit coupling, which is left out, narrows the least direct gap by 0.19 eV, and may move the onsets by as much.", "The remaining notes are on the crystal's structure and ground state.", "Its volume ends 7% smaller than in the measured structure from which it began. The calculation leaves out thermal and zero-point expansion."]}, "run_times": {"this_property": ["HSE06 single point with band energies (18 atoms, 16 k-points, bands at 3 k-points): 39 s on 16 vCPUs (Intel Xeon).", "r²SCAN+rVV10 single point with independent-particle optics (18 atoms, 4×4×4 k-mesh, 135 bands, k·p interpolation between the k-points): 2.0 min on 4 vCPUs (Intel Xeon).", "r²SCAN+rVV10 single point with independent-particle optics (18 atoms, 4×4×4 k-mesh, 1 k-point for the optics, 34 empty bands): 80 s on 4 vCPUs (Intel Xeon).", "Together these used 24 vCPU-minutes."]}}